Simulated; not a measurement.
{"series": "Au in the voids of amorphous Ti–Si–N with 43 to 50% N", "what_changes": "the share of Si", "about": "These values are gathered from the members' own records, and the series may have further members that aren't given here. A pair of members is compared in the methods that have both. The methods disagree on it if two put it in opposite orders, each by more than any stated margin, and it's otherwise too close to tell if one is within that margin. Signs are counted likewise. A percentage is null where the mean size is within the margin. Agreement between methods doesn't show that they're right.", "quantities": [{"quantity": "the mean solution energy of an extra atom that was put into a void, against its element, in eV", "methods_and_checks": ["Plane-wave PAW DFT, on paths that a learned potential proposed, in cells of 100 to 120 atoms that learned potentials quenched. The other methods are single points on them, and PBEsol's and RPBE's are scaled to their own volumes. This missed its check. It rests on three loose measurements of Cu's activation energy, with a mark of 25% on average. The last probably includes the energy of solution, and our mean top over the element is 58% under it. We found no value that we could use for amorphous Ta–N, Ta–Si–N, Ti–Si–N, W–N or a carbide. In 32 scored cases in metallic glasses the same barrier was on average 53% off, and too low in all. So these single hops' barriers and rates shouldn't be taken for those of long-range diffusion. No solution energy was checked. Sites differ, so in nitrides and carbides a case's mean solution energy has a standard error of about 0.24 eV (34% of its typical size), and its mean barrier one of 0.23 eV (18%). In other hosts those are 0.16 eV (26%) and 0.18 eV (16%)."]}, {"quantity": "the mean barrier of the lowest single hop that was found from where it came to rest, in eV", "methods_and_checks": ["Plane-wave PAW DFT, on paths that a learned potential proposed, in cells of 100 to 120 atoms that learned potentials quenched. The other methods are single points on them, and PBEsol's and RPBE's are scaled to their own volumes. This missed its check. It rests on three loose measurements of Cu's activation energy, with a mark of 25% on average. The last probably includes the energy of solution, and our mean top over the element is 58% under it. We found no value that we could use for amorphous Ta–N, Ta–Si–N, Ti–Si–N, W–N or a carbide. In 32 scored cases in metallic glasses the same barrier was on average 53% off, and too low in all. So these single hops' barriers and rates shouldn't be taken for those of long-range diffusion. No solution energy was checked. Sites differ, so in nitrides and carbides a case's mean solution energy has a standard error of about 0.24 eV (34% of its typical size), and its mean barrier one of 0.23 eV (18%). In other hosts those are 0.16 eV (26%) and 0.18 eV (16%)."], "members": [{"member": "amorphous TiN", "note": "Its record has doubts on 3 of 4 places.", "r²SCAN": 2.2, "PBEsol": 2.1, "RPBE": 1.98}, {"member": "amorphous Ti₄₂Si₈N₅₀", "note": "Its record has doubts on 1 of 6 places.", "r²SCAN": 1.88, "PBEsol": 1.7, "RPBE": 1.61}, {"member": "amorphous Ti₃₅Si₂₂N₄₃"}]}, {"quantity": "the mean energy at that hop's top, against the guest's element, in eV", "methods_and_checks": ["Plane-wave PAW DFT, on paths that a learned potential proposed, in cells of 100 to 120 atoms that learned potentials quenched. The other methods are single points on them, and PBEsol's and RPBE's are scaled to their own volumes. This missed its check. It rests on three loose measurements of Cu's activation energy, with a mark of 25% on average. The last probably includes the energy of solution, and our mean top over the element is 58% under it. We found no value that we could use for amorphous Ta–N, Ta–Si–N, Ti–Si–N, W–N or a carbide. In 32 scored cases in metallic glasses the same barrier was on average 53% off, and too low in all. So these single hops' barriers and rates shouldn't be taken for those of long-range diffusion. No solution energy was checked. Sites differ, so in nitrides and carbides a case's mean solution energy has a standard error of about 0.24 eV (34% of its typical size), and its mean barrier one of 0.23 eV (18%). In other hosts those are 0.16 eV (26%) and 0.18 eV (16%)."], "members": [{"member": "amorphous TiN", "note": "Its record has doubts on 3 of 4 places.", "r²SCAN": 3.67, "PBEsol": 3.51, "RPBE": 3.57}, {"member": "amorphous Ti₄₂Si₈N₅₀", "note": "Its record has doubts on 1 of 6 places.", "r²SCAN": 2.36, "PBEsol": 2.08, "RPBE": 2.35}, {"member": "amorphous Ti₃₅Si₂₂N₄₃"}]}]}